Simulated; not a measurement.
{"formula": "Na3Li2IO6", "space_group": "C2/m", "property": "refractive index and optical absorption", "method": {"name": "r²SCAN by independent particles, moved to HSE06's gap, without excitons, local fields, phonons or spin–orbit coupling", "program": "dft", "known_error": "In our tests on 54 crystals with direct gaps over 1.2 eV, it missed the refractive index measured below the gap by 3% on average, while Abbe numbers were about a quarter too high, and absorption near the edge was often only half the measured."}, "notes": ["If p, d or f levels of I form a band edge, spin–orbit coupling mixes them, which can brighten a weak or forbidden transition, though not one that parity forbids, and can shrink the spread between polarisations.", "The remaining notes are on the crystal's structure and ground state.", "The gap in r²SCAN is typically 20 to 30% too narrow, by our tests."], "values": {"refractive_index_at_long_wavelengths": 1.67, "electronic_permittivity": 2.78, "refractive_index_at_589_nm": 1.69, "refractive_index_at_589_nm_by_polarisation": {"along a": 1.67, "along b": 1.69, "perpendicular to the ab plane": 1.7}, "birefringence_at_long_wavelengths": 0.03, "birefringence_at_589_nm": 0.032, "abbe_number": 43, "onset_of_direct_absorption_at_1_per_μm_eV": 4.98, "onset_above_band_gap_eV": 0.76, "onset_of_direct_absorption_at_10_per_μm_eV": 5.53, "direct_absorption_at_589_nm_per_μm": 0, "efficiency_of_an_ideal_solar_cell_0.5_μm_thick_by_direct_absorption_percent": 0.0}, "structure": {"cell": {"a": 5.582, "b": 9.985, "c": 5.196, "beta": 105.48}, "sites": [["Na", "2a", 0, 0, 0], ["Na", "4h", 0, 0.172, 0.5], ["Li", "4g", 0, 0.3727, 0], ["I", "2d", 0, 0.5, 0.5], ["O", "4i", 0.2841, 0, 0.7267], ["O", "8j", 0.1889, 0.3659, 0.7222]], "relaxed_in": "r²SCAN", "starting_structure": "a calculated one, made by putting other elements into a structure from the Materials Project or the Crystallography Open Database and relaxing it with the learned potential PET-OMat"}, "ground_state": {"method": "r²SCAN", "program": "dft", "energy_above_hull_meV_per_atom": 13, "magnetic_order": "none"}, "notes_on_the_results": {"notes": ["Every transition is moved up by 1.19 eV, which makes the least direct gap 4.39 eV, as in HSE06. The band gap in HSE06 is 4.22 eV, and without phonons nothing is absorbed between the two.", "The transition across r²SCAN's least direct gap, at Γ, is forbidden or nearly so: its Kane energy 2|p|²/m is under 0.01 eV. The first transition at that point whose mean Kane energy is 1 eV or more lies 0.64 eV higher.", "Direct absorption that is under 1 per μm, but can still matter in a thick piece, begins at the least direct gap of 4.39 eV.", "Some polarisation reaches 1 per μm at 4.94 eV, and at 5.11 eV all of them do, a spread of 0.17 eV. The first polarisation lies along b and the last at 34° from c, 90° apart.", "Up to 11 eV, the mean ε₂, smoothed by 0.1 eV, has peaks of 1.6 at 6.6 eV, 0.95 at 8.4 eV and 3.5 at 10.0 eV.", "The onsets share the error of HSE06's gap. In our tests on crystals other than halides to which it gave 4 to 6 eV, HSE06 missed 14 measured band gaps by 0.4 eV on average, nearly always too narrow, and 28 edges of absorption by as much, either way.", "The remaining notes are on the crystal's structure and ground state.", "Another structure of this formula, one from Alexandria in space group C2/m too but with its atoms arranged differently, lies 9 meV per atom below the crystal."]}, "run_times": {"this_property": ["HSE06 single point with band energies (12 atoms, 36 k-points, bands at 3 k-points): 15 s on 16 vCPUs (Intel Xeon).", "r²SCAN single point with independent-particle optics (12 atoms, 120 k-points, 60-point k-mesh for the optics, 76 bands, k·p interpolation between the k-points): 31 s on 4 vCPUs (Intel Xeon).", "r²SCAN single point with independent-particle optics (12 atoms, 120 k-points, 1 k-point for the optics, 19 empty bands): 12 s on 4 vCPUs (Intel Xeon).", "Together these used 6.9 vCPU-minutes."]}}